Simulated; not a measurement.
{"formula": "Cs2KTlF6", "space_group": "C2/m", "property": "Bader charges", "method": {"name": "r²SCAN, with Bader's analysis of the density", "program": "our DFT code", "known_error": "In our tests on over 100 crystals, our DFT code's and VASP's mean charges of an element differed by 0.01 e in the median, and by about 0.3 e at most, in perchlorates, where our DFT code's match a calculation with all the electrons."}, "notes": ["A Bader charge is not an oxidation state: in a salt it's usually smaller, and in an alloy it also counts how the atoms share the space.", "Our own script averages the atoms' charges, and gives any maximum of the density on a bond between two like atoms of a non-metal or metalloid to those atoms.", "The values leave out spin–orbit coupling.", "The remaining notes are on the crystal's structure and ground state.", "The gap of a halide in r²SCAN is typically 25 to 35% too narrow, by our tests."], "values": {"mean_charges_e": {"Cs": 0.92, "K": 0.89, "Tl": 1.9, "F": -0.77}, "mean_basin_volumes_Å3": {"Cs": 36.3, "K": 18.0, "Tl": 14.7, "F": 17.0}}, "structure": {"cell": {"a": 11.5, "b": 6.618, "c": 6.678, "beta": 125.38}, "sites": [["Cs", "4i", 0.2495, 0, 0.7488], ["K", "2a", 0, 0, 0], ["Tl", "2d", 0, 0.5, 0.5], ["F", "4i", 0.2701, 0, 0.2345], ["F", "8j", 0.0184, 0.2687, 0.2895]], "relaxed_in": "r²SCAN", "starting_structure": "a calculated one from the Alexandria database"}, "ground_state": {"method": "r²SCAN", "program": "our DFT code", "energy_above_hull_meV_per_atom": 0, "magnetic_order": "none"}, "run_times": {"this_property": ["Our DFT code, r²SCAN single point with Bader charges (10 atoms, 192 k-points): 26 s on 4 vCPUs (Intel Xeon)."]}}